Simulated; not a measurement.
{"formula": "Hg2PO3F", "space_group": "Ibam", "property": "large polarons", "method": {"name": "r²SCAN, by Fröhlich's model and Feynman's solution of it, from the band masses, the Born charges and the vibrations at Γ", "program": "dft", "known_error": "In our tests on six simple semiconductors and halides, the electrons' coupling lay within 20% of the value that follows from measurements in five (listed by Devreese, arXiv:cond-mat/0004497) and was half of it in CuCl (whose measured phonon we took from memory), and holes, edges of d or f bands and compounds of Pb, Bi or Po weren't tested."}, "notes": ["Spin–orbit coupling is left out. Where an edge is made of the levels of Hg, other than s levels, it can change that carrier's mass severalfold, and the other values change with the mass.", "Masses are in electron masses, at the polar phonons' energy from each band edge, and α is the Fröhlich coupling. The model leaves out short-range forces, which can trap a carrier whatever its α.", "Here k is in the reciprocal vectors of the cell that is given.", "The remaining notes are on the crystal's structure and ground state.", "The gap in r²SCAN is typically 20 to 30% too narrow, by our tests."], "caution": "Some of these results are doubtful; see the notes after them.", "structure": {"cell": {"a": 9.245, "b": 12.407, "c": 8.674}, "sites": [["Hg", "16k", 0.2119, 0.1008, 0.2216], ["P", "8j", 0.0464, 0.7461, 0], ["O", "8j", 0.0614, 0.1629, 0], ["O", "16k", 0.137, 0.2591, 0.3532], ["F", "8j", 0.041, 0.3629, 0]], "relaxed_in": "r²SCAN", "starting_structure": "a measured one from the Crystallography Open Database"}, "values": {"electron_frohlich_coupling": 2.4, "electron_polaron_binding_meV": 84, "electron_polaron_mass_m_e": 0.6, "hole_frohlich_coupling": 3.01, "hole_polaron_binding_meV": 106, "hole_polaron_mass_m_e": 1.1, "mean_longitudinal_polar_phonon_meV": 34}, "ground_state": {"method": "r²SCAN", "program": "dft", "energy_above_hull_meV_per_atom": 0, "magnetic_order": "none"}, "notes_on_the_results": {"notes": ["ε∞ is 3.62 and ε₀ is 9.34, and 1/ε∞ − 1/ε₀, as a mean over directions, is 0.172. The longitudinal polar modes that screen most lie between 15 and 141 meV. One mean stands for them only roughly.", "Electrons, at the zone-boundary point k = (0, 1, 0): the conductivity mass is 0.37, and α uses ⟨√m⟩² = 0.39. Summed over the polar modes, α is 2.40, and with a mean phonon of 34 meV the length √(ħ/2mω) is 17.0 Å. The polaron is bound by 84.0 meV, and its mass is 0.60.", "Holes, at the zone-boundary point k = (0, 1, 0): the conductivity mass is 0.57, and α uses ⟨√m⟩² = 0.61. Summed over the polar modes, α is 3.01, and with a mean phonon of 34 meV the length √(ħ/2mω) is 13.6 Å. The polaron is bound by 106 meV, and its mass is 1.1. By direction and band, the masses run from about 0.34 to 1.1 or more, so one mass stands for them only roughly."]}, "run_times": {"this_property": ["r²SCAN DFPT Γ-point phonons, permittivity and Born charges with their ground state (28 atoms, 3×3×3 k-mesh, further k-points of its own for the field's response): 9.1 min on 16 vCPUs (Intel Xeon).", "r²SCAN single point with band energies (28 atoms, 3×3×3 k-mesh, bands at 56 k-points): 19 s on 16 vCPUs (Intel Xeon).", "Together these used 2.5 vCPU-hours."]}}